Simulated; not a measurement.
{"formula": "C2H3MnN9O", "space_group": "P2_1/c", "property": "band gap", "method": {"name": "HSE06, without phonons or spin–orbit coupling", "program": "dft"}, "notes": ["Excitations within a partly filled d shell can absorb light far below this gap.", "The remaining notes are on the crystal's structure and ground state.", "r²SCAN+rVV10 can choose the wrong magnetic order, or give one to a crystal that really has none."], "caution": "The crystal's structure or ground state is in some doubt; see the notes after the results.", "values": {"band_gap_eV": 4.49, "gap_type": "direct", "valence_top_at": "Γ", "conduction_bottom_at": "Γ", "least_direct_gap_eV": 4.49}, "structure": {"cell": {"a": 6.246, "b": 9.622, "c": 11.51, "beta": 115.73}, "sites": [["Mn", "4e", 0.1645, 0.1639, 0.1299], ["C", "4e", 0.1598, 0.5576, 0.9373], ["C", "4e", 0.3157, 0.725, 0.1092], ["O", "4e", 0.3335, 0.1828, 0.0006], ["N", "4e", 0.0113, 0.1334, 0.6532], ["N", "4e", 0.028, 0.0621, 0.2664], ["N", "4e", 0.0886, 0.0543, 0.7601], ["N", "4e", 0.1805, 0.6653, 0.5505], ["N", "4e", 0.1874, 0.0643, 0.3907], ["N", "4e", 0.2907, 0.5937, 0.0626], ["N", "4e", 0.272, 0.5615, 0.6366], ["N", "4e", 0.4484, 0.6064, 0.7396], ["N", "4e", 0.4855, 0.7412, 0.7258], ["H", "4e", 0.264, 0.1231, 0.9235], ["H", "4e", 0.3008, 0.2223, 0.4632], ["H", "4e", 0.3933, 0.5178, 0.1253]], "relaxed_in": "r²SCAN+rVV10", "starting_structure": "a measured one from the Crystallography Open Database"}, "ground_state": {"method": "r²SCAN+rVV10", "program": "dft", "energy_above_hull_meV_per_atom": 230, "band_gap_eV": 2.85, "magnetic_order": "antiferromagnetic"}, "notes_on_the_results": {"notes": ["The remaining notes are on the crystal's structure and ground state.", "Its volume ends 5% smaller than in the measured structure from which it began."], "on_the_method": {"known_error": "We have no test on such salts of divalent manganese, and in our tests on ten ionic halides without moments, to which it gave 4 to 6 eV, HSE06 was 1.1 to 2.6 eV narrower than the measured band gap."}}, "run_times": {"this_property": ["HSE06 single point with band energies (64 atoms, 18 k-points, bands at 7 k-points, spin-polarised): 89 s on 32 vCPUs (AMD EPYC)."]}}